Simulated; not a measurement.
{"formula": "Co3Ni8", "space_group": "C2/m", "property": "magnetocrystalline anisotropy and orbital moments", "method": {"name": "r²SCAN with spin–orbit coupling, in the projected form, by second variation, summed by tetrahedra, without the spins' canting", "program": "dft", "known_error": "On 20 ferromagnetic metals in our tests, given their measured structures and orders, it had the measured easy direction for 16 and the anisotropy constant within a factor of two for 10, but another order can reverse its sign. r²SCAN has no unique form for spins that can tilt. On 60 random magnets with small cells, in the DFT code but with smearing, older PAW data and coarser k-meshes, the spin–orbit part in its multicollinear form, which we trust less, differed from the projected form's by a median of 21%, and had the other sign for 6."}, "notes": ["The anisotropy field is 2K/M, the magnetic hardness is √(K/μ₀M²), and the bound on the energy product is for a coercivity as large as that field.", "The anisotropy is for 0 K, and includes the dipolar energy. We haven't tested the orbital moments against measurements.", "An element's sites are numbered as they come in the structure.", "The remaining notes are on the crystal's structure and ground state.", "r²SCAN puts the magnetic metals Cr, Fe and Co too low in energy beside many of their compounds, so one that has been made can seem unstable, most of all where that element is among its competing phases.", "r²SCAN can give a metal moments that are too large, or that the real one lacks, and can choose the wrong order."], "values": {"anisotropy_constant_MJ_per_m3": 0.64, "anisotropy_energy_meV_per_magnetic_atom": 0.042, "easy_axis": "[1 0 0.55]", "hard_axis": "[1 0 −2]", "direction_is_clear_of_the_k_point_error": true, "anisotropy_field_T": 1.4, "magnetic_hardness_parameter": 0.78, "bound_on_the_energy_product_kJ_per_m3": 261, "spin_magnetisation_T": 1.14, "orbital_moments_μB": {"spins along [1 0 0.55]": {"Co1": 0.082, "Co2": 0.086, "Ni1": 0.053, "Ni2": 0.05, "Ni3": 0.048, "Ni4": 0.049}, "spins along b": {"Co1": 0.073, "Co2": 0.078, "Ni1": 0.052, "Ni2": 0.047, "Ni3": 0.042, "Ni4": 0.047}}}, "structure": {"cell": {"a": 7.864, "b": 3.468, "c": 8.802, "beta": 104.37}, "sites": [["Co", "2a", 0, 0, 0], ["Co", "4i", 0.4572, 0, 0.1813], ["Ni", "4i", 0.0874, 0, 0.6361], ["Ni", "4i", 0.1833, 0, 0.2708], ["Ni", "4i", 0.2717, 0, 0.9096], ["Ni", "4i", 0.3621, 0, 0.5464]], "relaxed_in": "r²SCAN", "starting_structure": "a calculated one from the Alexandria database"}, "ground_state": {"method": "r²SCAN", "program": "dft", "energy_above_hull_meV_per_atom": 10, "magnetic_order": "ferromagnetic"}, "notes_on_the_results": {"notes": ["Spin–orbit coupling is added to the collinear state by second variation. In r²SCAN the spin moments within atomic spheres are Co1 2.01, Co2 2.01, Ni1 0.80, Ni2 0.79, Ni3 0.79, Ni4 0.80 μB. The magnetic atoms are taken to be those of Co1, Co2, Ni1, Ni2, Ni3 and Ni4.", "The easiest direction is [1 0 0.55]. Spins along b cost 0.042 meV per magnetic atom more, and along [1 0 −2], the hardest, 0.060. The barrier between the first two is K = 0.64 MJ/m³, to within about 0.03 from the k-points and how they are summed.", "In meV per magnetic atom, the energy along b less that along [1 0 0.55] is made of +0.047 from spin–orbit coupling in second variation with smearing, −0.002 from removing the smearing and −0.003 from the dipolar fields between the atoms (without a sample's shape). Half the change in each element's spin–orbit energy is Co +0.032, Ni +0.016. That splits what two elements cause together equally between them, and would add up to the first part if second order were exact.", "Orbital moments are means over a site's atoms, projected on orthogonalised (Löwdin) atomic orbitals, in second variation, and positive where parallel to the atom's spin.", "The dipolar part is summed over the spin density of the run without spin–orbit coupling. It leaves out each atom's field on itself, taking an atom to be all the points that lie nearest to it.", "In its projected form, r²SCAN sees the spin density only along the direction that is being tested, so a tilt of the spins away from that direction has no exchange field. Symmetry lets the spins cant when they lie along some of these directions. The projected form leaves out the energy of that canting, which can exceed the whole anisotropy, and reverse its sign.", "The finest k-mesh has 3,240 points. The directions' energies are summed on it by tetrahedra, which have no smearing but converge more slowly with the k-mesh. The density, the spin and orbital moments and the elements' shares have a Gaussian smearing of 0.1 eV. The PAW data and the cutoff, of 561 eV, are the defaults of the DFT code."]}, "run_times": {"this_property": ["r²SCAN single point (11 atoms, 405 k-points, spin-polarised): 42 s on 8 vCPUs (Intel Xeon).", "NumPy and SciPy, dipolar sum over the spin density: 5 s on 8 vCPUs (Intel Xeon).", "r²SCAN single point with force-theorem magnetic anisotropy, continued from the converged state (11 atoms, 405 k-points, 3,240-point k-mesh for the non-self-consistent bands, spin-polarised): 8.1 min on 8 vCPUs (Intel Xeon).", "Together these used 71 vCPU-minutes."]}}